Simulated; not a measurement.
{"formula": "Sc2Ni2Cu", "space_group": "P4/mbm", "property": "plasma frequency and Fermi velocity", "method": {"name": "r²SCAN", "program": "The DFT code and BoltzTraP2 26.3.1", "known_error": "In our tests on 28 metals, its plasma frequencies missed the measured ones by 13% in the median and were mostly too high, most of all in the magnets Fe and FeSn, at 1.7 and 2.6 times the measured."}, "notes": ["BoltzTraP2 interpolated the bands from 868 irreducible k-points. The sums over the Fermi surface are at 300 K, without spin–orbit coupling. The plasma frequency is Drude's, unscreened. All electrons are taken to have one mean free path λ, which isn't calculated. Correlations that make electrons heavier are left out."], "values": {"plasma_frequency_eV": 4.13, "rms_fermi_velocity_1e5_m_per_s": 3.8, "resistivity_times_mean_free_path_1e-16_ohm_m2": 12.0, "lowest_plasma_frequency_eV": 4.08, "highest_plasma_frequency_eV": 4.24, "resistivity_times_mean_free_path_along_best_axis_1e-16_ohm_m2": 11.0, "resistivity_times_mean_free_path_along_worst_axis_1e-16_ohm_m2": 12.5}, "structure": {"cell": {"a": 6.693, "c": 3.428}, "sites": [["Sc", "4g", 0.174, 0.674, 0], ["Ni", "4h", 0.3718, 0.8718, 0.5], ["Cu", "2b", 0, 0, 0.5]], "relaxed_in": "r²SCAN", "starting_structure": "a calculated one from the Alexandria database"}, "ground_state": {"method": "r²SCAN", "program": "dft", "energy_above_hull_meV_per_atom": 68, "magnetic_order": "none"}, "notes_on_the_results": {"notes": ["The plasma frequency is 4.08 eV in the ab plane and 4.24 along c, with a root mean square of 4.13. On their own k-mesh, these sums have 0.69 states per eV and atom at the Fermi level.", "The resistivity times λ is 12.5 × 10⁻¹⁶ Ω m² in the ab plane and 11.0 along c, with a harmonic mean of 12.0.", "The remaining notes are on the crystal's structure and ground state.", "Another structure of this formula, one from Alexandria in space group Immm, lies 68 meV per atom below the crystal."]}, "run_times": {"this_property": ["r²SCAN single point with band energies (10 atoms, 300 k-points, bands at 60 k-points): 24 s on 4 vCPUs (Intel Xeon).", "r²SCAN single point with band energies, 6 runs (10 atoms, 300 k-points): from 12 s (bands at 320 k-points) to 23 s (bands at 868 k-points) on 16 vCPUs (Intel Xeon), summing to 1.8 min.", "BoltzTraP2, band interpolation and Boltzmann transport, 4 runs (10 atoms, 9 bands): from 5 s (60 irreducible k-points) to 9 s (868 irreducible k-points) on 4 vCPUs (AMD EPYC), summing to 29 s.", "Together these used 32 vCPU-minutes."]}}